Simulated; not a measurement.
{"formula": "CaAg4Al6", "space_group": "P-6m2", "property": "optical response and colour of a metal", "method": {"name": "r²SCAN", "program": "dft", "known_error": "In our tests on 21 metals, its reflectance near 633 nm missed the measured one by 4 percentage points in the median, but by 19 to 28 in copper, TiN and AuAl₂, and in an earlier test by 38 in VN."}, "notes": ["The spectrum is that of independent particles, without local fields or spin–orbit coupling. The free electrons' damping isn't calculated, but taken as 0.1 eV. The transitions between bands are smeared by 0.1 eV, and their lifetimes, which would smooth peaks and dips, are left out.", "A reflectance is a flat surface's at normal incidence, and the colour is that of its mirror reflection in daylight. They and ε are means over polarisations. The film is free-standing and has that mean ε, and the sunlight is AM1.5G. The sphere is far smaller than the wavelength, and a value for a range is a mean over photon energy. The dip is the lowest clear local minimum from 390 to 750 nm, and its place is only rough.", "r²SCAN puts the filled d bands of Ag too high, so any transitions from them begin too low, in a true metal by some tenths of an eV.", "The lowest plasmon is taken as the first energy at which ε₁ rises through zero with an ε₂ under 2, or under 5 if that zero is sharp. The strongest peak of energy loss can lie far higher. Over 8 eV ε₁ often grazes zero, so the plasmon can be many eV wide, and another zero could have counted. Its energy hasn't been tested against measurement."], "structure": {"cell": {"a": 7.438, "c": 4.21}, "sites": [["Ca", "1a", 0, 0, 0], ["Ag", "1c", "1/3", "2/3", 0], ["Ag", "3k", 0.7991, 0.2009, 0.5], ["Al", "3j", 0.536, 0.464, 0], ["Al", "3k", 0.2037, 0.7963, 0.5]], "relaxed_in": "r²SCAN", "starting_structure": "a calculated one from the Alexandria database"}, "values": {"unscreened_plasma_energy_of_free_electrons_eV": 4.73, "least_unscreened_plasma_energy_over_polarisations_eV": 4.15, "polarisation_of_plasmon_and_onset": "along c", "lowest_plasmon_eV": 12.87, "interband_onset_eV": null, "reflectance_percent": {"450 nm": 65, "550 nm": 64, "633 nm": 69, "650 nm": 69}, "permittivity_at_633_nm": {"ε1": -14, "ε2": 23}, "dip_in_reflectance": {"wavelength_nm": 520, "reflectance_percent": 61}, "interband_ε2": {"0.5 eV": 116, "0.75 eV": 71, "1 eV": 53, "1.25 eV": 38, "1.5 eV": 37, "2 eV": 22, "3 eV": 15, "5 eV": 3.3}, "plasmonic_quality_−ε1/ε2_at_633_nm": 0.6, "colour_CIELAB": {"L*": 84, "a*": 5, "b*": 0, "C*": 5}, "sunlight_absorbed_by_an_opaque_piece_percent": 29, "daylight_through_a_10_nm_film_percent": 21, "width_of_hyperbolic_range_eV": 0.0, "absorption_of_a_small_sphere_in_water_um2_per_um3": {"400 to 700 nm": 13, "700 to 1350 nm": 3.3}, "mean_interband_ε2_from_800_to_2500_nm": 57}, "ground_state": {"method": "r²SCAN", "program": "dft", "energy_above_hull_meV_per_atom": 38, "magnetic_order": "none"}, "notes_on_the_results": {"notes": ["The free electrons' plasma energy is 4.73 eV (4.2 across c and 5.7 along c). The plasmon is given for light polarised along c, where the crystal conducts best. That polarisation's ε₁ first rises through zero at 2.48 eV, but with an ε₂ of 17 that is too damped to count as a plasmon. The lowest zero that is sharp, or has little loss, is the plasmon at 12.87 eV.", "For light polarised along c, the ε₂ of the transitions between bands is already over 1 at 0.3 eV, the lowest energy that is looked at, so no onset is given. A clear window, in which it stays under 1 just above the plasmon, is looked for only where the plasmon lies under 5 eV.", "At 633 nm, depending on the polarisation, it reflects 70% across c and 67% along c, a contrast of 4 points by the unrounded values.", "The absorption of a small sphere of it in water has no strong, clear peak between 0.5 and 5 eV, but rises to 133 μm² per μm³ by 5 eV. The sphere's plasmon needs ε₁ near −3.5 and a small ε₂.", "From 2.48 eV to 2.53 eV, ε₁ is negative for one polarisation and positive for another. But to count as hyperbolic it has to be larger in size than ε₂ in both, and no such range is 0.05 eV wide. Within that stretch it comes nearest at 2.52 eV, where ε is −11 + 18i across c and 0.06 + 18i along c."]}, "run_times": {"this_property": ["r²SCAN single point with independent-particle optics (11 atoms, 360 k-points, 119 bands, k·p interpolation between the k-points): 67 s on 4 vCPUs (AMD EPYC)."]}}